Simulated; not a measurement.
{"material": "Pt(111) on LiTaO₃(11−20) (lithium niobate structure)", "family": "metal films on oxides and halides", "design": {"metal": "Pt(111)", "substrate": "LiTaO3(11-20)"}, "interface": "Pt(111) on LiTaO₃(11−20) (lithium niobate structure)", "metal_structure": "fcc", "model": "A clean film on a clean face, at 0 K. It is strained to a common cell with at least six of its atoms to a layer, and never to a smaller one or a multiple of that, even where the two lattices match, so it usually meets the face at many different sites. The work of adhesion is the work to part them, or twice the metal's surface energy if that is less. The contact angle follows from it by the Young–Dupré equation.", "method": "r²SCAN+rVV10 with PAW, in the DFT code. The learned potential PET-MAD searched for the face's reconstruction and the film's placing, and DFT relaxed the lowest that it found, with the ceramic's lower half held and the film's outer layers rigid. There is no dipole correction. The search had left different reconstructions on the slab's top and its underside, and the film was laid on each. The first is the top's, and the second is the underside's, copied to the top. The work is counted from the more stable interface, which is the first, to the lower of the two bare slabs and of the two free films. The structures, the distances and the work before the sides relax are that interface's. The ceramic's surface energy is that of a slab with the lower of those two reconstructions on both sides, by r²SCAN+rVV10, with its own PAW datasets and a smooth cutoff centred on 540 eV. Each material's crystal, the ceramic's surface energy and the metal's were calculated once beforehand, and aren't among this design's timed runs. The crystals are from the DFT code, and a surface energy whose method isn't given above is from the DFT code.", "check_against_measurements": {"summary": "The work of adhesion was compared with published wetting, mostly read at second hand (Harding 1970, Ogino 1973, Li 1992, Gladkikh 2015, and others). Nearly all is of liquid drops, whose works were divided by 0.78, the median ratio of the liquids' measured tensions to the calculated surface energies. On 46 pairs, changes were 0.73 J/m² off, against 0.84 for predicting none, but changes of substrate alone were no better than predicting none, and Fe, Co and Ni on silica came out about 1 J/m² too low. So the least change is supported only for a change of metal. A single contact angle, fitted to all pairs, does better, at 0.60. Pairs that reacted in the laboratory were left out, though some are allowed here, such as Ti on MgO. The angle was not scored, and the height and the barrier are unchecked. Three pairs that were found later, on Y₂O₃ and BaTiO₃, were missed by 0.4 to 0.6 J/m², and leave those figures nearly as they are. Only 16 of the listed crystals were compared, so the rest are unchecked, as are films of Sb, Bi and compounds.", "properties": {"work of adhesion": {"bar": "missed, with an error in a change of 0.73 J/m² where at most 0.45 was allowed, and 73% of signs right where 80% were needed", "least_change_taken_as_resolved": "0.8 J/m²"}}, "failed": {"a work of adhesion's change between two substrates": "an error in a change of 0.68 J/m², against a bar of 0.45 and 0.60 for predicting no change"}}, "warnings": ["There is no Hubbard U, and no spin unless the metal is a magnet, so electrons that pass to the oxide's cations are poorly described."], "caution": "Some of these results are doubtful; see the notes after them.", "work_of_adhesion_J_per_m2": 1.23, "work_to_part_J_per_m2": 1.23, "work_to_part_before_sides_relax_J_per_m2": 2.21, "work_to_part_by_PET_MAD_J_per_m2": null, "given_back_as_sides_relax_J_per_m2": null, "contact_angle_degrees": 115, "metal_surface_energy_J_per_m2": 2.1, "ceramic_surface_energy_mean_of_both_faces_J_per_m2": 1.48, "first_layer_above_highest_ceramic_atom_angstrom": 1.96, "first_layer_to_nearest_ceramic_atom": {"Pt–O": {"least_angstrom": 2.02, "mean_angstrom": 2.67, "film_atoms": 6, "film_atoms_near_the_least": 3, "near_means_within_angstrom": 0.35}, "Pt–Li": {"least_angstrom": 2.92, "mean_angstrom": 3.31, "film_atoms": 6, "film_atoms_near_the_least": 4, "near_means_within_angstrom": 0.35}, "Pt–Ta": {"least_angstrom": 2.61, "mean_angstrom": 3.33, "film_atoms": 6, "film_atoms_near_the_least": 1, "near_means_within_angstrom": 0.35}}, "in_the_top_angstrom_of_a_cell_of_the_bare_face": "3 O, 2 Li and 1 Ta, for the reconstruction under the film", "area_angstrom2": 40.6, "film_principal_strains": [0.064, -0.0458], "angle_as_laid_between_film_shortest_in_plane_bond_and_face_shortest_repeat_degrees": 0.0, "k_mesh": [5, 4, 1], "electron_barrier_with_HSE06_edges_eV": 2.04, "ceramic_HSE06_gap_on_its_mesh_eV": 5.5, "barrier_range_over_the_middle_atoms_eV": 0.66, "barrier_definition": "The bulk's HSE06 conduction edge, lined up on the electrostatic potential at the slab's middle atoms, less the slab's r²SCAN+rVV10 Fermi level. The range is the span of those atoms' line-ups. That span is between single sites of a thin, relaxed slab, and isn't the mean's error. In 173 test designs the innermost atoms alone moved the mean by at most about 0.25 eV.", "crystals": ["LiTaO₃ is indexed in R3c, with a = 5.116 Å, c = 13.763 Å, as DFT relaxed it. It started from the Crystallography Open Database's entry 2101846, which PET-MAD relaxed first."], "structure_relaxed_by_PET_MAD": {"cell_angstrom": [[0.481, 5.435, 0.0], [-7.479, 0.0, 0.0], [0.0, 0.0, 30.036]], "elements": ["O", "O", "O", "Li", "Li", "Ta", "Ta", "O", "O", "O", "O", "O", "O", "Li", "Li", "Ta", "Ta", "O", "O", "O", "O", "O", "O", "Li", "Li", "Ta", "Ta", "O", "O", "O", "O", "O", "O", "Li", "Li", "Ta", "Ta", "O", "O", "O", "Pt", "Pt", "Pt", "Pt", "Pt", "Pt", "Pt", "Pt", "Pt", "Pt", "Pt", "Pt", "Pt", "Pt", "Pt", "Pt", "Pt", "Pt", "Pt", "Pt", "Pt", "Pt", "Pt", "Pt"], "positions_angstrom": [[-5.466, 0.146, 5.868], [-0.092, 4.885, 6.548], [-7.205, 2.365, 6.185], [-6.221, 3.917, 5.5], [-3.553, 5.169, 7.16], [-0.966, 3.341, 7.436], [-6.665, 0.72, 7.097], [-2.742, 3.482, 7.128], [-5.316, 4.712, 8.332], [-0.912, 1.531, 8.319], [-0.644, 4.174, 9.078], [-5.748, 1.802, 8.541], [-3.409, 0.478, 9.152], [-4.297, 3.025, 8.436], [-7.16, 2.681, 9.97], [-5.335, 0.293, 9.916], [-1.669, 0.529, 9.919], [-7.137, 0.518, 10.551], [-1.796, 2.178, 10.812], [-4.443, 4.133, 10.858], [-4.669, 1.429, 11.458], [-1.56, 4.936, 11.532], [-6.893, 3.207, 11.824], [-7.081, 5.462, 12.424], [-3.22, 5.397, 12.437], [-1.349, 3.142, 12.486], [-5.076, 3.014, 12.405], [-3.169, 3.288, 13.076], [-5.338, 4.93, 13.294], [-0.951, 1.519, 13.45], [-0.689, 4.291, 14.019], [-5.493, 2.216, 14.123], [-3.413, 0.546, 14.402], [-3.471, 2.796, 14.963], [-7.3, 2.797, 15.067], [-5.334, 0.311, 14.886], [-1.618, 0.459, 15.098], [-7.118, 0.592, 15.64], [-1.75, 2.299, 15.703], [-4.48, 4.158, 15.795], [-6.856, 3.244, 17.876], [-6.633, 5.952, 17.788], [-9.176, 5.04, 17.56], [-4.237, 4.017, 17.799], [-8.979, 7.767, 17.74], [-4.041, 6.741, 17.678], [-5.211, 2.836, 20.043], [-5.008, 5.566, 20.034], [-7.61, 4.709, 20.039], [-10.147, 3.756, 19.999], [-7.34, 7.405, 20.061], [-9.905, 6.471, 20.006], [-3.635, 2.515, 22.269], [-3.395, 5.233, 22.269], [-5.968, 4.327, 22.269], [-8.541, 3.421, 22.269], [-5.727, 7.044, 22.269], [-8.301, 6.139, 22.269], [-6.906, 3.119, 24.536], [-6.665, 5.837, 24.536], [-9.239, 4.931, 24.536], [-4.333, 4.025, 24.536], [-8.998, 7.648, 24.536], [-4.092, 6.742, 24.536]]}, "structure_relaxed_by_DFT": {"cell_angstrom": [[0.481, 5.435, 0.0], [-7.479, 0.0, 0.0], [0.0, 0.0, 30.036]], "elements": ["O", "O", "O", "Li", "Li", "Ta", "Ta", "O", "O", "O", "O", "O", "O", "Li", "Li", "Ta", "Ta", "O", "O", "O", "O", "O", "O", "Li", "Li", "Ta", "Ta", "O", "O", "O", "O", "O", "O", "Li", "Li", "Ta", "Ta", "O", "O", "O", "Pt", "Pt", "Pt", "Pt", "Pt", "Pt", "Pt", "Pt", "Pt", "Pt", "Pt", "Pt", "Pt", "Pt", "Pt", "Pt", "Pt", "Pt", "Pt", "Pt", "Pt", "Pt", "Pt", "Pt"], "positions_angstrom": [[-5.466, 0.146, 5.868], [-0.092, 4.885, 6.548], [-7.205, 2.365, 6.185], [-6.221, 3.917, 5.5], [-3.553, 5.169, 7.16], [-0.966, 3.341, 7.436], [-6.665, 0.72, 7.097], [-2.742, 3.482, 7.128], [-5.316, 4.712, 8.332], [-0.912, 1.531, 8.319], [-0.644, 4.174, 9.078], [-5.748, 1.802, 8.541], [-3.409, 0.478, 9.152], [-4.297, 3.025, 8.436], [-7.16, 2.681, 9.97], [-5.335, 0.293, 9.916], [-1.669, 0.529, 9.919], [-7.137, 0.518, 10.551], [-1.796, 2.178, 10.812], [-4.436, 4.123, 10.838], [-4.674, 1.426, 11.454], [-1.556, 4.942, 11.535], [-6.895, 3.22, 11.813], [-7.08, 5.46, 12.426], [-3.228, 5.397, 12.436], [-1.35, 3.141, 12.476], [-5.075, 3.022, 12.392], [-3.171, 3.291, 13.059], [-5.333, 4.934, 13.27], [-0.932, 1.524, 13.436], [-0.694, 4.278, 14.017], [-5.491, 2.222, 14.106], [-3.416, 0.559, 14.357], [-3.496, 2.754, 14.942], [-7.343, 2.746, 15.027], [-5.338, 0.32, 14.864], [-1.633, 0.452, 15.075], [-7.126, 0.597, 15.593], [-1.773, 2.289, 15.684], [-4.446, 4.168, 15.744], [-6.79, 3.223, 17.854], [-6.551, 5.928, 17.752], [-9.124, 5.106, 17.513], [-4.183, 4.076, 17.743], [-8.94, 7.835, 17.711], [-4.01, 6.801, 17.629], [-5.187, 2.828, 19.989], [-5.002, 5.562, 19.982], [-7.595, 4.703, 19.973], [-10.119, 3.784, 19.943], [-7.343, 7.396, 20.004], [-9.904, 6.484, 19.947], [-3.65, 2.5, 22.191], [-3.409, 5.217, 22.191], [-5.982, 4.311, 22.191], [-8.556, 3.406, 22.191], [-5.742, 7.029, 22.191], [-8.315, 6.123, 22.191], [-6.92, 3.104, 24.458], [-6.68, 5.821, 24.458], [-9.253, 4.915, 24.458], [-4.347, 4.009, 24.458], [-9.012, 7.633, 24.458], [-4.106, 6.727, 24.458]]}, "notes_on_the_results": {"warnings": ["The film lies on a reconstruction that, when bare, is 0.21 J/m² above the other. The work to part assumes that the face has time to rebuild as it's bared, and would be 1.43 J/m² if it hadn't. A film that is laid cold may stay on the lower reconstruction, where it takes 0.70 J/m² to part.", "The face's reconstructions come from short searches, so the film or the bare face may prefer yet another."], "why_null": "work_to_part_by_PET_MAD_J_per_m2 and given_back_as_sides_relax_J_per_m2 weren't calculated for the slabs that give the work to part."}, "run_times": ["search of a film's placings with PET-MAD (64 atoms): 42 s on 16 vCPUs (Intel Xeon).", "r²SCAN+rVV10 relaxation of a slab, 5 runs (24 to 64 atoms): 39 to 327 s each on 16 vCPUs (AMD EPYC).", "r²SCAN+rVV10 single point of a bare slab, 2 runs (40 atoms): 29 to 39 s each on 16 vCPUs (Intel Xeon).", "r²SCAN+rVV10 single point of a bare film in the DFT code, 2 runs (24 atoms): 25 to 92 s each on 16 vCPUs (AMD EPYC, Intel Xeon).", "r²SCAN+rVV10 single point of a joined cell, 2 runs (64 atoms): 76 to 149 s each on 16 vCPUs (Intel Xeon).", "r²SCAN+rVV10 single point of a crystal (10 atoms): 6 s on 16 vCPUs (Intel Xeon).", "HSE06 single point of a crystal (10 atoms): 11 s on 16 vCPUs (AMD EPYC).", "search of a film's placings with PET-MAD (64 atoms): 46 s on 16 vCPUs (Intel Xeon).", "r²SCAN+rVV10 relaxation of a joined cell (64 atoms): 345 s on 16 vCPUs (Intel Xeon).", "r²SCAN+rVV10 relaxation of a bare slab, 2 runs (40 atoms): 175 to 188 s each on 16 vCPUs (Intel Xeon).", "r²SCAN+rVV10 relaxation of a bare film in the DFT code, 2 runs (24 atoms): 162 to 195 s each on 16 vCPUs (Intel Xeon)."]}